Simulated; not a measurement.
{"formula": "BiHgN", "space_group": "P-1", "property": "surface energy and work function", "of": {"face": "(0 1 1)", "terminations": ["Hg (out of BiHg), with N at 0.52 Å beneath it as cut", "Bi (out of BiHg), with Hg at 1.97 Å beneath it as cut"]}, "method": {"name": "r²SCAN+rVV10 on a slab", "program": "dft", "known_error": "In our r²SCAN tests, work functions were 0.2 eV too low on average and up to 0.7 (37 faces of 16 crystals), and five elements' mean surface energies within 21% of measurement; compounds' are untested."}, "notes": ["The surface stress is rough: in our test on one face of a metal, it went from 0.8 to 1.9 N/m with the mesh and the thickness.", "Layers, chains or molecules can stay where the learned potential left them, with forces under the limit, so the outer atoms' moves are unsure.", "The cut shares one plane's atoms unevenly between the two sides, and a face that ends in a whole plane can have very different values.", "The cut breaks 6.6 Bi–Hg (3.07 to 3.25 Å) bonds per nm², for the two new faces together.", "The slab's two sides differ, so its energy and stress are their means, and any pair of numbers is in the order of the terminations.", "The slab is bare and stoichiometric. A learned potential (PET-OMat) chose its cut and starting positions, from which r²SCAN+rVV10 relaxed it, with its middle held. A reconstruction may have been missed, and no other thickness was tried.", "The values leave out spin–orbit coupling."], "caution": "Some of these results are doubtful; see the notes after them.", "structure": {"cell": {"a": 3.345, "b": 9.539, "c": 11.54, "alpha": 80.81, "beta": 92.31, "gamma": 84.49}, "sites": [["Bi", "2i", -0.2078, 0.3354, 0.2781], ["Bi", "2i", 0.3312, 0.3454, 0.7722], ["Hg", "2i", 0.1153, 0.3407, 0.5223], ["Hg", "2i", 0.247, 0.3544, 0.035], ["N", "2i", 0.0224, 0.9971, 0.0477], ["N", "2i", 0.4781, 0.0031, 0.4523]], "relaxed_in": "r²SCAN+rVV10", "starting_structure": "a calculated one from the Alexandria database", "slab": {"atoms": 24, "thickness_A": 15.8, "surface_cell": {"a": 3.35, "b": 13.82, "gamma": 81.8}}}, "values": {"mean_surface_energy_J_per_m2": 0.21, "work_function_eV": [4.35, 4.08], "mean_tensile_surface_stress_averaged_over_directions_N_per_m": 0.3, "outer_atoms_move_out_from_slab_middle_A": [{"Hg": 0.03}, {"Bi": 0.13}]}, "ground_state": {"method": "r²SCAN+rVV10", "program": "dft", "energy_above_hull_meV_per_atom": 128, "magnetic_order": "none"}, "notes_on_the_results": {"notes": ["Relaxing moves N atoms by up to 1.8 Å, so the values are of a face that has rearranged, and may no longer end as it was cut.", "The final run, on a finer mesh than the relaxation's, leaves forces of up to 0.12 eV/Å, so the moves are rough.", "Another cut of this face gives 0.21 J/m², as the mean of its two sides.", "The remaining notes are on the crystal's structure and ground state.", "The crystal's relaxation moved far from the starting structure.", "Spin–orbit coupling takes the ground state's density of states at the Fermi level from 0.17 to 0.26 per eV per atom."]}, "run_times": {"this_property": ["The learned potential PET-OMat, first guess at the structure, which DFT may not use (12 atoms): 17 s on 4 vCPUs (AMD EPYC).", "The learned potential PET-OMat, screening and relaxations of candidate slabs, 3 runs (at most 112 atoms): from 96 s (1 face) to 12 min (13 faces) on 16 vCPUs, summing to 15 min.", "r²SCAN+rVV10 relaxation in a fixed cell, 6 runs (cell with vacuum): from 3.7 min (24 atoms, 44 k-points, 14 steps) to 10 min (48 atoms, 18 k-points, 20 steps) on 16 vCPUs, summing to 35 min.", "r²SCAN+rVV10 single point, 10 runs: from 55 s (12 atoms, 595 k-points) to 3.2 min (48 atoms, 36 k-points, cell with vacuum) on 16 vCPUs, summing to 15 min.", "Together these used 17 vCPU-hours.", "These runs were for 6 cuts of its faces together."]}}